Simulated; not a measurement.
{"formula": "Ir2CrGe", "space_group": "I4/mmm", "property": "magnetic ground state among collinear orders", "method": {"name": "r²SCAN", "program": "dft", "known_error": "On metals of V to Ni other than oxides and halides in our tests, it told rightly whether a magnet has a net moment or is an antiferromagnet in 82 of 96, made strong magnets' net moments 14% too large on average, and gave moments to 13 of 22 that have no magnetic order. Its competing phases and elements may have used any of our builds. Put on one zero, their energies agreed within 0.13 meV per atom in nine of ten, but about one magnetic run in fifty ended in another state."}, "notes": ["The moments are spins alone, and a site's is that within a sphere whose radius is about 0.4 of its atom's shortest bond.", "The values with spin–orbit coupling rest on a further run, with no atom moved and the spins started along c. All the others leave it out.", "r²SCAN puts the magnetic metals Cr, Fe and Co too low in energy beside many of their compounds, so one that has been made can seem unstable, most of all where that element is among its competing phases.", "Plain r²SCAN's moments in the antiferromagnetic metals that we tested were about right where the measured ones are large, but 1 to 2 μB too high where those are about 2 μB or less. Plain r²SCAN also gives moments, small or large, to many metals that have no magnetic order."], "caution": "Some of these results are doubtful; see the notes after them.", "values": {"magnetic_order": "antiferromagnetic", "kind_of_order_is_decided_in_this_method": true, "net_moment_μB_per_formula_unit": 0.0, "site_moments_μB": {"Cr": [2.67, -2.67], "Ge": [0.06, -0.06]}, "with_spin_orbit": {"sizes_of_spin_moments_μB": {"Cr": 2.66}}, "without_it_on_the_same_k_points": {"sizes_of_spin_moments_μB": {"Cr": 2.67}}, "list_of_orders": [{"order": "the ground state's order (spins opposed in none of the Cr–Cr pairs at 3.94 Å, all at 4.52 Å and none at 7.11 Å)", "energy_meV_per_magnetic_atom": -151}, {"order": "spins opposed in half of the Cr–Cr pairs at 3.94 Å, 3/4 at 4.52 Å and none at 7.11 Å", "energy_meV_per_magnetic_atom": -97}, {"order": "spins opposed in half of the Cr–Cr pairs at 3.94 Å, half at 4.52 Å and all at 7.11 Å", "energy_meV_per_magnetic_atom": -90}, {"order": "spins opposed in half of the Cr–Cr pairs at 3.94 Å, half at 4.52 Å and none at 7.11 Å", "energy_meV_per_magnetic_atom": -80}, {"order": "spins opposed in all of the Cr–Cr pairs at 3.94 Å, half at 4.52 Å and none at 7.11 Å", "energy_meV_per_magnetic_atom": -57}, {"order": "parallel spins", "energy_meV_per_magnetic_atom": 0}]}, "structure": {"cell": {"a": 3.943, "c": 7.12}, "sites": [["Ir", "4d", 0, 0.5, 0.25], ["Cr", "2a", 0, 0, 0], ["Ge", "2b", 0, 0, 0.5]], "relaxed_in": "r²SCAN", "starting_structure": "a calculated one from the Alexandria database"}, "ground_state": {"method": "r²SCAN", "program": "dft", "energy_above_hull_meV_per_atom": 12}, "notes_on_the_results": {"notes": ["By their coarse meshes of k-points, the list's energies can be several meV off.", "Spins are parallel out to 3.94 Å, and opposed in all of the Cr–Cr pairs at 4.52 Å and in none at 5.58 Å. The spins form alternating (001) layers, 3.6 Å apart.", "This is the lowest state found from eight collinear starts. The list's distances and energies, per Cr, are from rougher runs with fewer k-points, on the structure relaxed from parallel spins. With the two compared states relaxed and with the full k-points, this state lies 150 meV per Cr below parallel spins. The list leaves out further states, from −52 up."]}}